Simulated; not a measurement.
{"formula": "Na2FeSnO4", "space_group": "P2/m", "property": "effective masses", "method": {"name": "r²SCAN+U without spin–orbit coupling or phonons, as the bare bands' conductivity masses, averaged over each edge's carriers at 300 K", "program": "The DFT code and BoltzTraP2 26.3.1"}, "notes": ["A carrier's mass is the harmonic mean over directions.", "The distance to the next band is the least at one k-point, among the states within 0.1 eV of the edge.", "The moments are held in their order, which a real crystal may have lost at 300 K. Another order, even of nearly the same energy, can halve or double a heavy mass.", "Values are capped at 50 mₑ. A heavier mass is only rough, and the interpolation's noise can make it far too light.", "These masses can depend strongly on the U, and with the same U two codes differed by a quarter in one of our tests. Real carriers in such a crystal may hop as small polarons, which are left out.", "The remaining notes are on the crystal's structure and ground state.", "In our tests on oxides, the gap in r²SCAN with a U missed measured ones by 0.5 eV on average, and was about as often too wide as too narrow.", "r²SCAN+U can choose the wrong magnetic order, or give one to a crystal that really has none."], "caution": "Some of these results are doubtful; see the notes after them.", "structure": {"cell": {"a": 5.521, "b": 3.152, "c": 5.683, "beta": 109.61}, "sites": [["Na", "1a", 0, 0, 0], ["Na", "1e", 0.5, 0.5, 0], ["Fe", "1f", 0, 0.5, 0.5], ["Sn", "1g", 0.5, 0, 0.5], ["O", "2m", 0.2479, 0, 0.6967], ["O", "2n", 0.2773, 0.5, 0.2834]], "relaxed_in": "r²SCAN+U (U = 2.5 eV on Fe)", "starting_structure": "a calculated one from the Alexandria database"}, "values": {"electron_mass_mₑ": 0.43, "electron_masses_by_direction_mₑ": {"along b": 0.39, "at 17° from c": 0.43, "at 17° from the normal to the bc plane": 0.48}, "electron_density_of_states_mass_mₑ": 0.43, "effective_density_of_conduction_states_at_300_K_per_cm3": 7e+18, "distance_to_the_next_conduction_band_of_its_spin_eV": 1.31, "hole_mass_mₑ": 16, "hole_masses_by_direction_mₑ": {"along b": 8.3, "at 7° from a": 17, "at 7° from the normal to the ab plane": "over 50"}, "hole_density_of_states_mass_mₑ": 17, "effective_density_of_valence_states_at_300_K_per_cm3": 1.8e+21, "distance_to_the_next_valence_band_of_its_spin_eV": 0.47}, "ground_state": {"method": "r²SCAN+U", "program": "dft", "energy_above_hull_meV_per_atom": 9, "magnetic_order": "antiferromagnetic"}, "notes_on_the_results": {"notes": ["Holes: 8.35 mₑ along b, 17.3 at 7° from a and 210 at 7° from the normal to the ab plane, with a harmonic mean of 16.5. Their density-of-states mass, with all bands and valleys, is 16.9 mₑ. At the edge's own wavevector, the next band of its spin lies 0.54 eV lower. Among the states within 0.1 eV of the edge, that vertical distance falls to about 0.47 eV.", "The magnetic cell is twice as large as the crystal's primitive cell. That folds the bands, so the next band can be the same one, brought from another wavevector.", "The remaining notes are on the crystal's structure and ground state.", "The lowest calculated mixture of competing phases rests on the fitted energy of Fe, with which that metal's compounds are usually off by 0.1 eV for each of its atoms, and seldom by over 0.3. Alloys and other metal-rich compounds of Fe are left out in r²SCAN+U, and one of them might lower the mixture."], "on_the_method": {"known_error": "We have no test on magnets or on bands as narrow as its holes', whose masses depend strongly on the functional and the U, and whose real carriers often hop as small polarons."}}, "run_times": {"this_property": ["r²SCAN+U single point with band energies, 7 runs (16 atoms, 216 k-points, spin-polarised): from 15 s (bands at 18 k-points) to 62 s (bands at 320 k-points) on 16 vCPUs (Intel Xeon), summing to 3.8 min.", "BoltzTraP2, band interpolation and Boltzmann transport (16 atoms, 4 bands, 335 irreducible k-points): 23 s on 4 vCPUs (AMD EPYC).", "Together these used 63 vCPU-minutes."]}}